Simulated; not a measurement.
{"formula": "RbPbIrBr6", "space_group": "P-31c", "property": "orbital make-up of the electronic states", "method": {"name": "r²SCAN+rVV10, with Löwdin's projections of the states", "program": "our DFT code", "known_error": "In our tests on 61 crystals, our DFT code and VASP agreed within 0.05 eV on a centre and 1 point on a share nine times in ten, but another choice of orbitals often changes a share by 10 to 60% of itself, and typically moves a centre by 0.1 eV, or by 0.3 for an early metal's d and 0.7 for a metal's p."}, "notes": ["Our DFT code projects the states on free atoms' orbitals, made orthogonal by Löwdin's method, and our own script averages over energy, so counts and shares are approximate.", "A shell's centre is the mean energy of the middle 80% of its filled states, over all its element's atoms, and its marks are the means around their 10% and 90% points. Its count includes its share of the bonds, so a formally empty shell has one too.", "Energies are from the valence-band top, and states are counted down to −12 eV, or −17 for Rb 4p, Pb 6s, Pb 6p and Br 4p. A shell may have gaps between its marks, so its centre is a mean and needn't be a level. Weight in a distant band can pull a mark far out, and the centre too.", "The shares of the highest filled and the lowest empty state are means over any states that are degenerate with them. Those within 0.3 eV can differ, since a flatter band nearby can outweigh that state.", "The rest of the states lies in shells that aren't named, such as most elements' outer s, or in no orbital, as between the atoms. Most metals' empty p shells aren't projected on, so their neighbours' counts and shares take in part of that weight.", "These states are calculated without spin–orbit coupling, which would split Br 4p, Ir 5d, Pb 6p and Rb 4p.", "The remaining notes are on the crystal's structure and ground state.", "Without spin–orbit coupling, the gap in r²SCAN+rVV10 of a compound of Pb, Bi or Po can be far wider than the real one, as it is in PbTe and Bi₂Te₃.", "With spin–orbit coupling a gap in r²SCAN+rVV10 is usually too narrow, so it needn't be nearer the real one than the gap without."], "values": {"filled_shells": {"Rb 4p": {"electrons_per_atom": 6.0, "centre_eV": -10.3, "lower_mark_eV": -10.3, "upper_mark_eV": -10.3}, "Pb 6s": {"electrons_per_atom": 2.0, "centre_eV": -7.14, "lower_mark_eV": -8.1, "upper_mark_eV": -1.5}, "Pb 6p": {"electrons_per_atom": 1.4, "centre_eV": null, "lower_mark_eV": null, "upper_mark_eV": -1.5}, "Ir 5d": {"electrons_per_atom": 7.6, "centre_eV": -2.21, "lower_mark_eV": -4.5, "upper_mark_eV": -0.2}, "Br 4p": {"electrons_per_atom": 5.4, "centre_eV": -2.61, "lower_mark_eV": -4.6, "upper_mark_eV": -1.0}}, "shares_within_0.3_eV_of_the_valence_band_top_percent": {"Ir 5d": 50, "Br 4p": 43, "Pb 6s": 5, "the rest": 1}, "shares_within_0.3_eV_of_the_conduction_band_bottom_percent": {"Ir 5d": 46, "Br 4p": 37, "Pb 6p": 8, "the rest": 9}, "shares_of_the_highest_filled_state_percent": {"Ir 5d": 49, "Br 4p": 44, "Pb 6s": 6, "the rest": 1}, "shares_of_the_lowest_empty_state_percent": {"Ir 5d": 45, "Br 4p": 32, "Pb 6p": 12, "the rest": 11}}, "structure": {"cell": {"a": 7.361, "c": 13.434}, "sites": [["Rb", "2b", 0, 0, 0], ["Pb", "2c", "1/3", "2/3", 0.25], ["Ir", "2d", "2/3", "1/3", 0.25], ["Br", "12i", 0.0547, 0.3984, 0.6397]], "relaxed_in": "r²SCAN+rVV10", "starting_structure": "a calculated one from the Alexandria database"}, "ground_state": {"method": "r²SCAN+rVV10", "program": "our DFT code", "energy_above_hull_meV_per_atom": 88, "magnetic_order": "none"}, "notes_on_the_results": {"notes": ["Part of Pb 6p lies far down, among the s bands, which pull its lower mark down to −14.5 eV, and can pull its centre too, which comes out at −4.24 eV, so neither is given as a value.", "The highest energy at which Rb 4p holds most of the states is −10.24 eV, and the next band begins 2.35 eV above that."]}, "run_times": {"this_property": ["Our DFT code, r²SCAN+rVV10 single point with density of states (18 atoms, 48 k-points, 405-point k-mesh for the density of states): 43 s on 16 vCPUs (Intel Xeon)."]}}